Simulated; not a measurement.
{"material": "amorphous Ge₂₀Sb₂₀Si₁₄Te₄₆", "family": "selector and phase-change alloys", "design": {"base": "Te", "second": "Sb", "second_percent": 20, "third": "Si", "third_percent": 14, "fourth": "Ge", "fourth_percent": 20}, "nominal_atomic_percent": {"Ge": 20.0, "Sb": 20.0, "Si": 14.0, "Te": 46.0}, "method": "One cell of this glass, which learned potentials quenched from the melt and DFT then relaxed. One cell's values scatter about the glass's. The melts were cooled under a load, which was chosen to bring six trial glasses near their measured densities. So fast a quench leaves more disorder than a real glass has, and the composition may really crystallise or unmix. VASP then calculated the cells in r²SCAN+rVV10 at one k-point, without spin. A cell counts as relaxed if no force is over 0.15 eV/Å. A learned potential proposes how the ions follow a strain or a field, and directions in which it slides are pinned. That can leave one cell's modulus a fifth too high. The moduli are Voigt's averages, an upper bound. Neighbours are counted within 0.4 Å of the sum of their covalent radii but not across four-membered rings, and their means are over the atoms. The mean bond length averages each kind of bond's median. The formation energy is from the elements' crystals and molecules, whose runs had their own cutoff and k-meshes, with no correction. The electrons' responses are plain r²SCAN's. The spectrum is of independent electrons on a finer mesh, with the empty bands raised by HSE06's shift. Tauc's line is fitted where α is 100,000 to 400,000 per cm. The index is at 1550 nm, from that spectrum alone. The index leaves out the defects' absorption, below the Tauc gap or under 0.25 eV in r²SCAN. A nearly gapless cell's index can be a fifth from the others'.", "check_against_measurements": {"summary": "Against measurements on chalcogenide films and glasses, this method's mean error, and its root-mean-square error in a change, were: density 3% low and 4% (32 cases, and 1 with no value); Young's modulus 14% low and 20% (32 cases); index 7% high and 11% (18 cases); dielectric constant κ 4% high and 24% (8 cases, and 2 with no value); Tauc gap 22% low and 29% (27 cases). Over amorphous materials of all sorts, they were 1% high and 2% for 50 bond lengths, and 1% high and 13% for 53 coordination numbers. Between like materials the Tauc gap did no better than predicting no change. There were too few cases to judge dielectric constant κ. No formation energy or thermal conductivity was compared.", "properties": {"density": {"bar": "met", "least_change_taken_as_resolved": "10%"}, "Young's modulus": {"bar": "missed, with an error in a change of 20%, against a bar of 13% and 44% for predicting no change", "least_change_taken_as_resolved": "22%"}, "refractive index": {"bar": "missed, with an error in a change of 11%, against a bar of 3.5% and 22% for predicting no change", "least_change_taken_as_resolved": "13%"}, "mean bond length": {"bar": "missed, with an error in a change of 2.7% among films, against a bar of 2% and 22% for predicting no change", "least_change_taken_as_resolved": "4%"}, "mean coordination number": {"bar": "missed, with an error in a change of 13% (15% among films), against a bar of 10% and 69% for predicting no change", "least_change_taken_as_resolved": "17%"}}, "failed": {"Tauc gap, between like materials": "an error in a change of 29%, against a bar of 9% and 24% for predicting no change"}}, "atoms_in_the_cell": {"Ge": 20, "Sb": 20, "Si": 14, "Te": 46}, "density_g_per_cm3": 5.22, "youngs_modulus_gpa": 25.915, "mean_coordination": 2.9, "mean_bond_length_angstrom": 2.668, "formation_energy_ev_per_atom": 0.059, "refractive_index": 4.258, "tauc_gap_ev": 0.759, "bulk_modulus_gpa": 21.446, "shear_modulus_gpa": 9.978, "hse06_gap_between_levels_at_gamma_ev": 0.916, "failures": ["It gave no response to a field. Its Born charges missed their sum rule by over 0.1 e an atom, as a stalled run's can, and it is left out."], "structure_from_the_learned_potential": {"cubic_cell_side_angstrom": 14.717, "positions_angstrom": {"Ge": [[1.194, 11.431, 2.514], [10.231, 7.779, 12.677], [3.635, 6.658, 3.917], [13.287, 1.044, 8.279], [12.207, 12.223, 3.346], [2.143, 14.538, 12.109], [7.697, 0.039, 12.533], [3.4, 10.345, 3.161], [11.579, 2.463, 9.526], [8.772, 9.167, 14.203], [0.982, 13.86, 2.858], [13.533, 13.343, 14.199], [11.638, 3.907, 6.921], [1.025, 13.339, 10.315], [3.578, 9.976, 9.46], [14.13, 4.002, 10.03], [7.563, 4.085, 6.725], [10.258, 10.771, 2.54], [10.14, 7.474, 7.01], [6.04, 7.601, 1.004]], "Sb": [[9.052, 0.118, 0.148], [7.164, 11.054, 5.132], [1.869, 7.617, 11.283], [6.747, 0.546, 5.318], [11.003, 6.382, 0.083], [5.01, 9.901, 7.1], [1.06, 3.028, 3.797], [9.965, 0.328, 8.884], [5.219, 12.156, 10.789], [4.127, 2.393, 13.444], [0.52, 0.877, 13.935], [6.394, 0.099, 1.301], [1.809, 5.31, 5.473], [2.362, 5.075, 14.623], [12.863, 6.005, 3.127], [5.101, 14.463, 9.091], [6.413, 11.967, 1.22], [10.718, 10.997, 8.463], [10.509, 5.77, 10.706], [4.689, 7.648, 10.571]], "Si": [[13.277, 0.532, 5.921], [7.987, 7.499, 8.072], [14.392, 10.065, 9.329], [3.885, 8.215, 2.039], [12.239, 9.229, 9.708], [9.194, 2.68, 0.481], [5.862, 7.472, 7.028], [6.069, 5.149, 0.805], [5.218, 11.881, 3.536], [11.788, 3.399, 13.388], [5.562, 0.258, 13.582], [11.684, 7.126, 8.833], [13.539, 13.628, 9.381], [4.092, 13.306, 12.847]], "Te": [[0.788, 2.369, 8.348], [2.813, 9.219, 5.465], [13.612, 5.739, 7.934], [7.231, 13.097, 7.13], [11.353, 13.712, 5.411], [9.309, 3.895, 12.989], [13.775, 11.808, 7.595], [12.226, 9.352, 12.212], [2.637, 13.103, 8.285], [0.061, 4.305, 1.435], [14.13, 10.662, 4.211], [0.077, 7.356, 4.596], [10.146, 11.376, 14.621], [7.852, 3.965, 2.196], [4.035, 4.37, 2.137], [13.24, 14.299, 2.02], [12.568, 8.265, 1.517], [7.736, 1.378, 10.289], [12.961, 2.786, 4.732], [13.131, 5.5, 13.104], [6.166, 6.6, 4.675], [10.782, 9.655, 5.867], [8.153, 9.591, 9.441], [0.173, 11.112, 0.159], [2.425, 0.687, 1.355], [3.414, 1.716, 10.756], [3.743, 11.667, 14.677], [9.278, 2.023, 6.499], [8.636, 12.777, 3.32], [7.983, 5.318, 9.403], [8.401, 8.192, 1.958], [0.728, 11.007, 11.435], [5.798, 4.649, 13.066], [1.815, 4.864, 11.075], [1.358, 8.351, 8.516], [5.333, 2.477, 6.82], [10.343, 5.631, 5.221], [4.325, 5.949, 8.299], [7.806, 12.244, 11.917], [12.394, 1.422, 12.005], [6.25, 8.889, 13.474], [11.638, 2.821, 1.129], [0.934, 14.511, 5.397], [2.206, 7.899, 0.187], [11.594, 13.01, 10.824], [4.192, 13.954, 4.459]]}}, "structure_relaxed_by_dft": {"cubic_cell_side_angstrom": 14.78, "positions_angstrom": {"Ge": [[1.252, 11.426, 2.442], [10.258, 7.907, 12.798], [3.711, 6.461, 3.879], [13.397, 1.072, 8.241], [12.299, 12.358, 3.302], [2.142, 14.633, 12.148], [7.799, 14.73, 12.7], [3.389, 10.274, 3.177], [11.574, 2.381, 9.461], [8.822, 9.269, 14.38], [1.161, 13.877, 2.857], [13.643, 13.514, 14.233], [11.7, 3.891, 6.971], [1.085, 13.433, 10.291], [3.545, 10.041, 9.465], [14.151, 3.99, 10.175], [7.241, 3.981, 6.865], [10.294, 10.915, 2.551], [10.137, 7.493, 7.029], [6.092, 7.623, 1.096]], "Sb": [[9.037, 0.053, 0.349], [7.145, 11.051, 5.083], [1.846, 7.666, 11.378], [6.764, 0.505, 5.228], [11.087, 6.443, 0.122], [4.999, 9.974, 7.118], [1.076, 3.001, 3.815], [10.009, 0.188, 8.898], [5.223, 12.216, 10.867], [4.214, 2.403, 13.458], [0.587, 1.006, 13.964], [6.329, 0.066, 1.336], [1.875, 5.29, 5.506], [2.351, 5.016, 14.702], [12.921, 6.089, 3.166], [5.236, 14.543, 9.16], [6.414, 12.001, 1.143], [10.761, 11.063, 8.328], [10.526, 5.947, 10.865], [4.661, 7.749, 10.681]], "Si": [[13.385, 0.561, 5.887], [7.999, 7.596, 8.13], [14.428, 10.105, 9.324], [3.884, 8.141, 2.104], [12.247, 9.314, 9.694], [9.234, 2.645, 0.443], [5.849, 7.512, 7.118], [6.141, 5.169, 0.864], [5.202, 11.83, 3.476], [11.869, 3.421, 13.379], [5.623, 0.26, 13.639], [11.667, 7.195, 8.879], [13.653, 13.718, 9.358], [4.092, 13.412, 12.912]], "Te": [[0.815, 2.478, 8.439], [2.738, 9.381, 5.563], [13.558, 5.742, 7.992], [7.213, 13.118, 7.074], [11.432, 13.835, 5.384], [9.364, 3.868, 13.007], [13.916, 11.891, 7.575], [12.238, 9.48, 12.204], [2.717, 13.312, 8.259], [0.043, 4.29, 1.479], [14.179, 10.71, 4.141], [0.138, 7.343, 4.67], [10.288, 11.46, 14.694], [7.962, 4.002, 2.198], [4.115, 4.288, 2.185], [13.453, 14.398, 2.009], [12.611, 8.362, 1.566], [7.895, 1.306, 10.459], [13.078, 2.838, 4.726], [13.242, 5.554, 13.246], [6.209, 6.47, 4.821], [10.89, 9.621, 5.827], [8.214, 9.775, 9.363], [0.13, 11.2, 0.091], [2.494, 0.721, 1.304], [3.516, 1.732, 10.776], [3.739, 11.742, 14.724], [9.06, 2.041, 6.415], [8.649, 12.886, 3.37], [8.004, 5.553, 9.65], [8.423, 8.338, 2.108], [0.717, 11.087, 11.42], [5.812, 4.745, 13.17], [1.835, 4.877, 11.198], [1.314, 8.305, 8.599], [5.097, 2.343, 6.595], [10.411, 5.62, 5.259], [4.374, 5.952, 8.469], [7.784, 12.212, 12.072], [12.574, 1.485, 11.952], [6.327, 8.864, 13.6], [11.693, 2.731, 1.028], [0.967, 14.555, 5.416], [2.101, 7.824, 0.355], [11.608, 13.138, 10.757], [4.114, 13.849, 4.409]]}}, "run_times": ["melt and quench on a learned NEP in LAMMPS, and an anneal on PET-MAD-S 1.6, 6 runs (100 atoms): 639 to 701 s each on 4 vCPUs (Intel Xeon).", "r²SCAN+rVV10 relaxation in VASP, 6 runs (100 atoms): 648 to 1,335 s each on 16 vCPUs (AMD EPYC, Intel Xeon).", "r²SCAN response to a field in VASP, with no result, 2 runs: 56 to 175 s each on 16 vCPUs (AMD EPYC, Intel Xeon).", "r²SCAN+rVV10 elastic constants in VASP, 6 runs (100 atoms): 743 to 1,205 s each on 16 vCPUs (AMD EPYC, Intel Xeon).", "HSE06 levels in VASP, 4 runs (100 atoms): 164 to 199 s each on 16 vCPUs (AMD EPYC, Intel Xeon).", "r²SCAN optical spectrum in VASP, 4 runs (100 atoms): 378 to 687 s each on 16 vCPUs (AMD EPYC, Intel Xeon).", "r²SCAN response to a field in VASP, 2 runs (100 atoms): 1,550 to 2,599 s each on 16 vCPUs (Intel Xeon).", "r²SCAN+rVV10 force constants in VASP (100 atoms): 1,156 s on 16 vCPUs (AMD EPYC)."]}